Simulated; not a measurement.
{"formula": "Y4PdGe3", "space_group": "Pmm2", "property": "Bader charges", "method": {"name": "r²SCAN, with Bader's analysis of the density", "program": "our DFT code", "known_error": "In our tests on over 100 crystals, our DFT code's and VASP's mean charges of an element differed by 0.01 e in the median, and by about 0.3 e at most, in perchlorates, where our DFT code's match a calculation with all the electrons."}, "notes": ["Sites are numbered by element in the order of the structure's list, and are given only where an element's atoms differ by 0.05 e or more.", "A Bader charge is not an oxidation state: in a salt it's usually smaller, and in an alloy it also counts how the atoms share the space.", "Our own script averages the atoms' charges, and gives any maximum of the density on a bond between two like atoms of a non-metal or metalloid to those atoms.", "Electrons between the atoms, as in an electride, count as an atom's unless the density has a maximum there."], "structure": {"cell": {"a": 4.062, "b": 4.169, "c": 10.841}, "sites": [["Y", "1a", 0, 0, 0], ["Y", "1b", 0, 0.5, 0.4973], ["Y", "1c", 0.5, 0, 0.7211], ["Y", "1d", 0.5, 0.5, 0.225], ["Pd", "1a", 0, 0, 0.2778], ["Ge", "1b", 0, 0.5, 0.7752], ["Ge", "1c", 0.5, 0, 0.4454], ["Ge", "1d", 0.5, 0.5, 0.9414]], "relaxed_in": "r²SCAN", "starting_structure": "a calculated one from the Alexandria database"}, "values": {"mean_charges_e": {"Y": 1.61, "Pd": -1.74, "Ge": -1.56}, "charges_of_unlike_sites_e": {"Y1": 1.6, "Y2": 1.6, "Y3": 1.57, "Y4": 1.66, "Ge1": -1.52, "Ge2": -1.67, "Ge3": -1.5}, "mean_basin_volumes_Å3": {"Y": 16.8, "Pd": 29.8, "Ge": 28.9}}, "ground_state": {"method": "r²SCAN", "program": "our DFT code", "energy_above_hull_meV_per_atom": 70, "magnetic_order": "none"}, "run_times": {"this_property": ["Our DFT code, r²SCAN single point with Bader charges (8 atoms, 486 k-points): 37 s on 4 vCPUs (AMD EPYC)."]}}